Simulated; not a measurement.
{"formula": "KYZnCl6", "space_group": "P-31c", "property": "Bader charges", "method": {"name": "r²SCAN+rVV10, with Bader's analysis of the density", "program": "our DFT code", "known_error": "In our tests on over 100 crystals, our DFT code's and VASP's mean charges of an element differed by 0.01 e in the median, and by about 0.3 e at most, in perchlorates, where our DFT code's match a calculation with all the electrons."}, "notes": ["A Bader charge is not an oxidation state: in a salt it's usually smaller, and in an alloy it also counts how the atoms share the space.", "Our own script averages the atoms' charges, and gives any maximum of the density on a bond between two like atoms of a non-metal or metalloid to those atoms.", "The remaining notes are on the crystal's structure and ground state.", "The gap of a halide in r²SCAN+rVV10 is typically 25 to 35% too narrow, by our tests."], "structure": {"cell": {"a": 6.63, "c": 13.246}, "sites": [["K", "2b", 0, 0, 0], ["Y", "2c", "1/3", "2/3", 0.25], ["Zn", "2d", "2/3", "1/3", 0.25], ["Cl", "12i", 0.0195, 0.3793, 0.6405]], "relaxed_in": "r²SCAN+rVV10", "starting_structure": "a calculated one from the Alexandria database"}, "values": {"mean_charges_e": {"K": 0.87, "Y": 2.19, "Zn": 1.24, "Cl": -0.72}, "mean_basin_volumes_Å3": {"K": 21.5, "Y": 13.9, "Zn": 10.4, "Cl": 33.6}}, "ground_state": {"method": "r²SCAN+rVV10", "program": "our DFT code", "energy_above_hull_meV_per_atom": 38, "magnetic_order": "none"}, "run_times": {"this_property": ["Our DFT code, r²SCAN+rVV10 single point with Bader charges (18 atoms, 108 k-points): 15 s on 16 vCPUs (Intel Xeon)."]}}